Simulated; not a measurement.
{"formula": "TaV5S2", "space_group": "Immm", "property": "magnetocrystalline anisotropy and orbital moments", "method": {"name": "r²SCAN with spin–orbit coupling, in the projected form, by second variation, summed by tetrahedra, without the spins' canting", "program": "dft", "known_error": "On 20 ferromagnetic metals in our tests, given their measured structures and orders, it had the measured easy direction for 16 and the anisotropy constant within a factor of two for 10, but another order can reverse its sign. r²SCAN has no unique form for spins that can tilt. On 60 random magnets with small cells, in the DFT code but with smearing, older PAW data and coarser k-meshes, the spin–orbit part in its multicollinear form, which we trust less, differed from the projected form's by a median of 21%, and had the other sign for 6."}, "notes": ["In the calculated order, spins are parallel out to 3.04 Å, and opposed in all of the V2–V2 pairs at 3.08 Å and in none at 3.09 Å. An element's sites are numbered as they come in the structure. The real crystal's pattern can be another.", "With so heavy an element, second variation can be a third off a self-consistent result.", "The anisotropy is for 0 K, and includes the dipolar energy. We haven't tested the orbital moments against measurements."], "caution": "The crystal's structure or ground state is in some doubt; see the notes after the results.", "values": {"anisotropy_constant_MJ_per_m3": 0.039, "anisotropy_energy_meV_per_magnetic_atom": 0.0067, "easy_axis": "b", "hard_axis": "a", "direction_is_clear_of_the_k_point_error": true, "orbital_moments_μB": {"spins along b": {"V2": -0.014}, "spins along c": {"V2": -0.013}}}, "structure": {"cell": {"a": 3.119, "b": 6.133, "c": 11.557}, "sites": [["Ta", "2a", 0, 0, 0], ["V", "2d", 0.5, 0, 0.5], ["V", "8l", 0, 0.2478, 0.3648], ["S", "4j", 0.5, 0, 0.2873]], "relaxed_in": "r²SCAN", "starting_structure": "a calculated one from the Alexandria database"}, "ground_state": {"method": "r²SCAN", "program": "dft", "energy_above_hull_meV_per_atom": 146, "magnetic_order": "antiferromagnetic", "kind_of_order_is_decided_in_this_method": false}, "notes_on_the_results": {"notes": ["Spin–orbit coupling is added to the collinear state by second variation. In r²SCAN the spin moments within atomic spheres are V2 ±0.37 μB.", "The easiest direction is b. Spins along c cost 0.0067 meV per magnetic atom more, and along a, the hardest, 0.0171. The barrier between the first two is K = 0.0386 MJ/m³, to within about 0.0139 from the k-points and how they are summed.", "In meV per magnetic atom, the energy along c less that along b is made of +0.0037 from spin–orbit coupling in second variation with smearing, +0.0005 from removing the smearing and +0.0025 from the dipolar fields between the atoms (without a sample's shape). Half the change in each element's spin–orbit energy is Ta +0.0004, V +0.0038, S +0.0000. That splits what two elements cause together equally between them, and would add up to the first part if second order were exact.", "Orbital moments are means over a site's atoms, projected on orthogonalised (Löwdin) atomic orbitals, in second variation, and positive where parallel to the atom's spin.", "The dipolar part is summed over the spin density of the run without spin–orbit coupling. It leaves out each atom's field on itself, taking an atom to be all the points that lie nearest to it. With touching spheres as the atoms, it would be +0.0024 meV per magnetic atom, in place of +0.0025.", "In its projected form, r²SCAN sees the spin density only along the direction that is being tested, so a tilt of the spins away from that direction has no exchange field. Symmetry lets the spins cant when they lie along some of these directions. The projected form leaves out the energy of that canting, which can exceed the whole anisotropy, and reverse its sign.", "The finest k-mesh has 3,072 points. The directions' energies are summed on it by tetrahedra, which have no smearing but converge more slowly with the k-mesh. The density, the spin and orbital moments and the elements' shares have a Gaussian smearing of 0.1 eV. The PAW data and the cutoff, of 429 eV, are the defaults of the DFT code.", "The remaining notes are on the crystal's structure and ground state.", "The magnetic order is undecided, since the lowest states are too close to rank with confidence. DFT often gives a metal weak moments that the real one lacks, so this one's may not be real."]}, "run_times": {"this_property": ["r²SCAN single point (8 atoms, 384 k-points, spin-polarised): 60 s on 4 vCPUs (Intel Xeon).", "NumPy and SciPy, dipolar sum over the spin density: 5 s on 4 vCPUs (Intel Xeon).", "r²SCAN single point with force-theorem magnetic anisotropy, continued from the converged state, 2 runs (8 atoms, 384 k-points, spin-polarised): 2.8 min and 11 min (3,072-point k-mesh for the non-self-consistent bands) on 4 vCPUs (Intel Xeon).", "Together these used 58 vCPU-minutes."]}}